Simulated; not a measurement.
{"formula": "TlMnNpBr6", "space_group": "P-31c", "property": "magnetic ground state among collinear orders", "method": {"name": "r²SCAN+U+rVV10 (U = 1.7 eV on Mn)", "program": "dft", "known_error": "On oxides and halides with a U in our tests, it told rightly whether a magnet has a net moment or is an antiferromagnet in 158 of 184, missed measured ordered moments by 0.3 μB on average, and gave an order to 10 of 11 that really have none."}, "notes": ["The moments are spins alone, and a site's is that within a sphere whose radius is about 0.4 of its atom's shortest bond.", "The values with spin–orbit coupling rest on a further run, with no atom moved and the spins started along c. All the others leave it out. A small change in an actinide's spin doesn't show that the coupling matters little.", "A partly filled 5f shell has several states in r²SCAN, and a calculation can end in one that is up to 0.1 eV per atom above the lowest, with another gap and another ranking of the magnetic orders.", "The moments on neptunium are the spins alone, without the orbital moment, which opposes the spin and is usually as large or larger. The real moments on neptunium, and their order, may be quite different, or they may vanish.", "r²SCAN puts the filled 5f levels of neptunium too high and the empty ones too low, so the real gap may be much wider than r²SCAN's, as it was by 1.5 to 2 eV in our tests of three dioxides.", "With spin–orbit coupling a gap in r²SCAN+U+rVV10 is usually too narrow, so it needn't be nearer the real one than the gap without."], "caution": "Some of these results are doubtful; see the notes after them.", "values": {"magnetic_order": "antiferromagnetic", "kind_of_order_is_decided_in_this_method": false, "net_moment_μB_per_formula_unit": 0.0, "site_moments_μB": {"Mn": [4.56, -4.56], "Np": [3.75, -3.75]}, "with_spin_orbit": {"sizes_of_spin_moments_μB": {"Mn": 4.56, "Np": 3.62}}, "without_it_on_the_same_k_points": {"sizes_of_spin_moments_μB": {"Mn": 4.56, "Np": 3.75}}, "list_of_orders": [{"order": "the ground state's order (spins opposed in all of the Mn–Np pairs at 4.22 Å and none at 6.79 Å)", "energy_meV_per_magnetic_atom": -3.7}, {"order": "spins opposed in all of the Mn–Np pairs at 4.22 Å and half at 6.79 Å", "energy_meV_per_magnetic_atom": -3.4}, {"order": "Mn opposed to Np (spins opposed in all of the Mn–Np pairs at 4.22 Å and all at 6.79 Å)", "energy_meV_per_magnetic_atom": -3.3}, {"order": "spins opposed in 2/3 of the Mn–Np pairs at 4.22 Å and all at 6.79 Å", "energy_meV_per_magnetic_atom": -2.8}, {"order": "parallel spins", "energy_meV_per_magnetic_atom": 0}]}, "structure": {"cell": {"a": 7.279, "c": 13.653}, "sites": [["Tl", "2b", 0, 0, 0], ["Mn", "2c", "1/3", "2/3", 0.25], ["Np", "2d", "2/3", "1/3", 0.25], ["Br", "12i", 0.0212, 0.3803, 0.1339]], "relaxed_in": "r²SCAN+U+rVV10 (U = 1.7 eV on Mn)", "starting_structure": "a calculated one from the Alexandria database"}, "ground_state": {"method": "r²SCAN+U+rVV10", "program": "dft", "energy_above_hull_meV_per_atom": 75}, "notes_on_the_results": {"notes": ["By their coarse meshes of k-points, the list's energies can be several meV off.", "The magnetic order is undecided, since the lowest states are too close to rank with confidence. One of them has a net moment of 1.0 μB per formula unit, and the values are for another. Spins are opposed in all of the Mn–Np pairs at 4.20 Å. The spins form alternating (100) layers, 2.1 to 4.2 Å apart.", "This is the lowest state found from 13 collinear starts. The list's distances and energies, per Mn or Np atom, are from rougher runs with fewer k-points, on the structure relaxed from parallel spins. With the two compared states relaxed and with the full k-points, this state lies 4.0 meV per Mn or Np atom below parallel spins. The list leaves out further states, from −2.5 up.", "A run with spin–orbit coupling can settle in several states, so it was started both afresh and from the saved density of a run without the coupling. The start from the density gives the values with the coupling, since it ended 318 meV per Np atom below the fresh start, which had a gap of 0.38 eV. These starts can't rule out a still lower state. Each run that read the density was on the DFT code, and its time includes a repeat of the run that saved it."]}}